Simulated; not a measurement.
{"step": "IrH(PF3)* → IrH* + PF3*", "face": "IrAl(110)", "about": "Part of a network of reactions for the thermal atomic layer deposition of IrAl on itself. The slab was cut from the crystal at rev-vdW-DF2's lattice (a = 3.006 Å), and is 6.5 Å thick, with its lowest 50% of atoms held and Al and Ir outermost. In rev-vdW-DF2 it had the lowest surface energy, by only 1 to 3%, of 8 endings of 5 low-index faces that aren't polar, each in its smallest cell, at chemical potentials midway between those of the film's equilibria with its two neighbouring solids. In rev-vdW-DF2's tests of this slab with Cl, CO and an adatom, a finer k-mesh than the energies' moved an energy of adsorption by up to 0.04 eV (2.2%), a wider cell (where the site was the same) by 0.02 eV (1.0%), and more held layers by 0.08 eV (4.1%), where the percentages are of those energies' mean size.", "method": "Plane-wave PAW DFT in our DFT code. rev-vdW-DF2 made the structures and vibrations, from starts that learned potentials proposed, and r²SCAN+rVV10, optB88-vdW and RPBE are single points on those structures. optB88-vdW is close kin to rev-vdW-DF2, so their agreement shows little, and RPBE has no dispersion, so it binds large fragments too weakly. A star marks what is adsorbed. Each fragment is alone in its cell on a clean face, where a film that grows is crowded and rough. Energies are electronic, with no zero-point energy unless they say so. The slab is Al32Ir32, with its lowest 32 atoms held, in a cell of 1.02 nm² by 22.5 Å, with a dipole correction. Its k-mesh is 2×2 shifted for structures and 3×3 for energies, which are extrapolated from a Gaussian smearing of 0.2 eV. Each energy had a search for lower electronic states. rev-vdW-DF2's also tested for a magnet, and the other methods have spin only where it found one. Wavenumbers are with the slab held still, so by the reduced mass the stretch of a bond to one of its atoms is too low, by up to about half where that atom is much the lighter. Reactants and products are each at their lowest found, and apart, from runs that aren't among those timed here. Atoms count as bonded within 1.22 times the sum of their covalent radii plus 0.1 Å, and hollows of different stacking aren't told apart.", "search": "The learned potential PET-MAD began 18 scans and 40 guesses with the bonds half made, and refined the lowest, which it also tried at 24 other places. Another learned potential climbed from 32 copies of the lowest tops. DFT tried 1 of the lowest paths, and a lower one may exist. Moves between sites and conformers are taken to be faster than the step. One calculator jumped between all these structures, which is the likely cause of any warning on its trajectory's energy.", "known_errors": ["Against 15 barriers of small molecules on Ru, Rh, Ir and NiAl, derived from measurements (three are those of functionals that match molecular beams, one of them RPBE), the mean absolute error was 0.41 eV (46% of the mean size) in rev-vdW-DF2, 0.50 (55%) in r²SCAN+rVV10, 0.35 (39%) in optB88-vdW and 0.16 (18%) in RPBE. On average rev-vdW-DF2 put the 7 from the gas 0.56 eV (77%) too low, the 5 splittings on the surface 0.29 eV (31%) too low and the 3 recombinations 0.28 eV (22%) too high. In rev-vdW-DF2, 29 differences between them of over 0.2 eV (0.87 on average) were 58% off, and 86% had the right sign. So rev-vdW-DF2 missed our pass mark (0.2 eV and 25%, with differences under 50% off and 85% right in sign). RPBE met it. Trends between faces are barely tested. No measured case had a halogen, a precursor or a large ligand, or was on Mo or a silicide.", "In all 26 whole reactions that were checked against tabulated enthalpies (of metal halides, carbonyls and RuO₄), all four methods put the way from the gaseous precursor to the film too far uphill, by a mean 1.6 to 1.9 eV a molecule (47% to 57% of the mean size). Their spread doesn't show this error, and how it's shared among the steps is unknown.", "A random 162 steps were searched again on PET-MAD alone, about three times as hard and from another seed. In rev-vdW-DF2 its top was over 0.1 eV lower (about 14% of a typical barrier) in 24, and that much higher in 11. Only 10 of the lower ones were converged saddles that lead to the products, and those were at most 0.5 eV lower.", "As a test of the program alone, VASP made r²SCAN+rVV10 single points on the same structures for 1099 steps of smaller fragments without spin. Its barriers differed from our DFT code's by a mean 0.004 eV (0.6% of their mean size), and by at most 0.03."], "outcome": "On the lowest proposed path DFT couldn't converge this step's saddle, so the barrier is only an estimate, which may be too high or too low. The top is no stationary point: DFT relaxed it with its reacting coordinates held where PET-MAD's path was highest, and with springs on any other bond within the adsorbate that was about to part. Its distances from the slab were held too, as a first relaxation slid away from that point or was otherwise unsound. ", "reaction_energy_eV": {"rev-vdW-DF2": 0.35, "r²SCAN+rVV10": 0.31, "optB88-vdW": 0.36, "RPBE": 0.4, "range": "0.09 eV, 25% of their mean size (0.05 eV without RPBE)", "signs": "agree"}, "in_rev-vdW-DF2": {"apart": {"IrH(PF3)*": "Ir to 2 Al and 2 Ir; H to 1 Ir", "IrH*": "Ir to 2 Al and 2 Ir", "PF3*": "P to 1 Ir"}, "at_the_top": {"bonds_to_the_slab_Å": {"Ir1–Al(s)": [2.34, 2.37], "Ir1–Ir(s)": [2.75, 2.85], "P3–Ir(s)": [2.24, 2.69], "P3–Al(s)": [2.93], "H6–Ir(s)": [1.76]}, "own_bonds_Å": {"Ir1–F2": 2.25, "F2–P3": 1.71, "P3–F4": 1.6, "P3–F5": 1.61, "Ir1–H6": 1.75}, "bader_charge_e": -1.23, "bader_charges_e": {"Ir1": -0.88, "F2": -0.74, "P3": 2.12, "F4": -0.79, "F5": -0.82, "H6": -0.12}, "work_function_eV": {"clean": 5.22, "with_it": 5.31}, "d_band_centre_of_the_bonded_atoms_when_clean_eV": -1.69, "largest_move_of_a_slab_atom_Å": 0.22, "wavenumbers_cm-1": "83i 33 77 115 123 138 170 186 226 317 343 397 473 542 744 753 1177 1397", "structure_Å": "Ir1 0.00 0.00 1.60; F2 -1.17 1.48 2.83; P3 -0.86 2.85 1.85; F4 0.22 3.31 2.93; F5 -2.10 3.63 2.51; H6 1.25 -1.22 1.53; Al(s) 0.91 1.28 -0.13; Al(s) -1.11 -1.31 -0.03; Ir(s) 1.65 -1.30 -0.18; Ir(s) -1.87 1.31 -0.11; Al(s) -2.86 3.71 -0.11; Ir(s) -0.19 3.68 -0.12"}}, "run_times": ["a search for a fragment's poses with the learned potential PET-MAD (70 atoms): 405 s on 16 vCPUs (AMD EPYC).", "a search for a step's saddles with the learned potential PET-MAD (70 atoms): 961 s on 16 vCPUs (AMD EPYC).", "rev-vdW-DF2 search for a saddle and its ends in our DFT code, with the learned potential PET-MAD choosing the steps (70 atoms): 1,182 s on 16 vCPUs (AMD EPYC).", "rev-vdW-DF2 relaxation of a slab in our DFT code (64 atoms): 18 s on 16 vCPUs (AMD EPYC).", "rev-vdW-DF2 single point on a slab in our DFT code, with a search for lower electronic states, 3 runs (64 to 70 atoms): 18 to 344 s each on 16 vCPUs (AMD EPYC, Intel Xeon).", "r²SCAN+rVV10 single point on a slab in our DFT code, with a search for lower electronic states, 2 runs (64 to 70 atoms): 67 to 318 s each on 16 vCPUs (AMD EPYC, Intel Xeon).", "optB88-vdW single point on a slab in our DFT code, with a search for lower electronic states, 2 runs (64 to 70 atoms): 24 to 56 s each on 16 vCPUs (AMD EPYC, Intel Xeon).", "RPBE single point on a slab in our DFT code, with a search for lower electronic states, 2 runs (64 to 70 atoms): 18 to 31 s each on 16 vCPUs (AMD EPYC, Intel Xeon).", "searches for saddles and their ends with a learned potential, and not DFT (70 atoms): 38 s on one shared H100.", "rev-vdW-DF2 relaxation of a held top in our DFT code, with the learned potential PET-MAD choosing the steps (70 atoms): 57 s on 16 vCPUs (Intel Xeon).", "rev-vdW-DF2 force constants of an adsorbate by finite differences in our DFT code (70 atoms): 304 s on 16 vCPUs (AMD EPYC)."]}